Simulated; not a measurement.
{"formula": "Sr2Cu2TeSeF2", "space_group": "P4mm", "property": "band gap", "method": {"name": "HSE06, without phonons or spin–orbit coupling, but for the values that name the coupling", "program": "dft", "known_error": "In our tests on 80 compounds of Cu or Ag, HSE06 missed the measured gap by 0.35 eV on average, and was usually too narrow."}, "notes": ["The change that spin–orbit coupling makes to the gap is from HSE06 made self-consistent with it."], "values": {"band_gap_eV": 2.28, "gap_type": "direct", "valence_top_at": "Γ", "conduction_bottom_at": "Γ", "least_direct_gap_eV": 2.28, "band_gap_with_spin_orbit_eV": 2.11, "least_direct_gap_with_spin_orbit_eV": 2.11}, "structure": {"cell": {"a": 4.143, "c": 9.048}, "sites": [["Sr", "1a", 0, 0, 0], ["Sr", "1b", 0.5, 0.5, 0.3057], ["Cu", "2c", 0.5, 0, 0.6789], ["Te", "1a", 0, 0, 0.4965], ["Se", "1b", 0.5, 0.5, 0.8386], ["F", "2c", 0.5, 0, 0.1547]], "relaxed_in": "r²SCAN", "starting_structure": "a calculated one from the Open Quantum Materials Database"}, "ground_state": {"method": "r²SCAN", "program": "dft", "energy_above_hull_meV_per_atom": 31, "band_gap_eV": 1.68, "band_gap_with_spin_orbit_eV": 1.57, "magnetic_order": "none"}, "run_times": {"this_property": ["HSE06 single point, 2 runs (8 atoms): 12 s (32 k-points) and 13 s (64 k-points) on 16 vCPUs (AMD EPYC).", "HSE06+SOC single point (8 atoms, 32 k-points): 63 s on 16 vCPUs (AMD EPYC).", "Together these used 23 vCPU-minutes."]}}